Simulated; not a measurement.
{"formula": "YCrO4", "space_group": "I4_1/amd", "property": "the elastic constants, and the bulk, shear and Young's moduli", "method": {"name": "small strains, starting from the crystal as relaxed in rev-vdW-DF2", "program": "VASP 6.6.1", "run_in": "rev-vdW-DF2", "as_run": ["VASP strained the relaxed crystal, in rev-vdW-DF2."], "in_general": "The cell is strained slightly along each independent direction, its atoms are relaxed, and the elastic constants are read from the stresses, in the ground state's own method and magnetic order. The moduli are Hill's means for a dense polycrystal at 0 K. They say how a perfect crystal gives at first, and nothing of when it yields or breaks. Our DFT code, VASP or ABINIT gives the forces and stresses, and our own scripts fit the constants to them. Outside our DFT code they also relax the atoms, and they correct VASP's stress for its cutoff.", "caveats": ["The ground state's runs didn't search the filling of the open d or f shell, so a state of lower energy, perhaps with a gap, may have been missed."]}, "notes": ["VASP strained the relaxed crystal, in rev-vdW-DF2."], "caution": "Some of these results are doubtful; see the notes after them.", "values": {"bulk_modulus_in_GPa": 132, "shear_modulus_in_GPa": 47, "Young's_modulus_in_GPa": 125}, "structure": {"origin_choice": 2, "cell": {"a": 7.124, "c": 6.255}, "sites": [["Y", "4a", 0, 0.75, 0.125], ["Cr", "4b", 0, 0.25, 0.375], ["O", "16h", 0, 0.0664, 0.2012]], "relaxed_in": "rev-vdW-DF2", "starting_structure": "a measured one from the Crystallography Open Database"}, "notes_on_the_results": {"notes": ["Elastic constants in GPa (atoms relaxed under strains of about 2%, x along a and y in the plane of a and b): C₁₁ = 229, C₁₂ = 54.5, C₁₃ = 86.4, C₃₃ = 298, C₄₄ = 45.9, C₆₆ = 14.5.", "A polycrystal, by Hill's mean: bulk modulus 132 GPa, shear modulus 46.7 GPa, Young's modulus 125 GPa, Poisson's ratio 0.34. The crystal is so anisotropic that the mean is only a rough guide, since Reuss's and Voigt's bounds put the shear modulus between 36.9 and 56.5 GPa."]}, "run_times": {"this_calculation": ["The learned potential PET-OMat, finite-difference Hessian to precondition DFT's relaxation, 5 runs (12 atoms): 11 s each on 4 vCPUs (AMD EPYC), summing to 55 s.", "VASP, rev-vdW-DF2 relaxation in a fixed cell for the elastic constants, 5 runs (12 atoms, 10×10×10 k-mesh, spin-polarised): from 45 min (2 steps) to 3.4 h (8 steps) on 16 vCPUs, summing to 9.6 h.", "Together these used 153 vCPU-hours."]}}